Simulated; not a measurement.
{"formula": "Ba8As5", "space_group": "C2/m", "property": "magnetic ground state among collinear orders", "method": {"name": "r²SCAN+rVV10", "program": "dft", "known_error": "On metals with no moment on V to Ni or in an f shell in our tests, it told rightly whether a magnet has a net moment or is an antiferromagnet in 4 of 7, gave moments to 7 of 18 that have no magnetic order, and made weak magnets' moments several times too large. Its competing phases and elements may have used any of our builds. Put on one zero, their energies agreed within 0.13 meV per atom in nine of ten, but about one magnetic run in fifty ended in another state."}, "notes": ["The moments are spins alone, and a site's is that within a sphere whose radius is about 0.4 of its atom's shortest bond.", "A label such as Ba1 counts that element's sites, in the structure's order."], "caution": "Some of these results are doubtful; see the notes after them.", "values": {"magnetic_order": "antiferromagnetic", "kind_of_order_is_decided_in_this_method": false, "net_moment_μB_per_formula_unit": 0.0, "site_moments_μB": {"Ba1": [0.01, -0.01], "Ba2": [0.01, -0.01], "Ba3": [0.01, -0.01]}, "list_of_orders": [{"order": "the ground state's order (spins opposed in all of the Ba1–Ba1 pairs at 4.26 Å and none of the Ba1–Ba2 pairs at 6.38 Å)", "energy_meV_per_magnetic_atom": -4.1}, {"order": "spins opposed in all of the As3–Ba1 pairs at 3.30 Å, all of the Ba1–Ba1 pairs at 4.26 Å, all of the Ba3–Ba3 pairs at 4.31 Å, all of the Ba2–Ba3 pairs at 4.41 Å and all of the Ba1–Ba2 pairs at 6.38 Å", "energy_meV_per_magnetic_atom": -3.1}, {"order": "spins opposed in none of the Ba1–Ba1 pairs at 4.26 Å and all of the Ba1–Ba2 pairs at 6.38 Å", "energy_meV_per_magnetic_atom": -1.4}, {"order": "parallel spins", "energy_meV_per_magnetic_atom": 0}]}, "structure": {"cell": {"a": 15.309, "b": 9.575, "c": 10.891, "beta": 130.82}, "sites": [["Ba", "4i", 0.004, 0, 0.6992], ["Ba", "4i", 0.4623, 0, 0.6659], ["Ba", "8j", 0.2228, 0.2172, 0.1684], ["As", "2a", 0, 0, 0], ["As", "4h", 0, 0.2629, 0.5], ["As", "4i", 0.2868, 0, -0.0027]], "relaxed_in": "r²SCAN+rVV10", "starting_structure": "a calculated one from the Alexandria database"}, "ground_state": {"method": "r²SCAN+rVV10", "program": "dft", "energy_above_hull_meV_per_atom": 121}, "notes_on_the_results": {"notes": ["Another order may be lowest once the structure distorts, so the kind of order isn't decided.", "By their coarse meshes of k-points, the list's energies can be several meV off.", "Spins are opposed in all of the Ba1–Ba1 pairs at 4.26 Å and in all of the Ba2–Ba2 pairs at 4.45 Å. Each spin is spread over several atoms or lies between them. The spin density's absolute value adds up to 0.88 μB per formula unit, and the moments within atomic spheres, without their signs, to 0.07. The state that counts as parallel spins has a net moment of 0.91 μB per formula unit. DFT often gives a metal weak moments that the real one lacks, so this one's may not be real.", "This is the lowest state found from 17 collinear starts. The list's distances and energies, per magnetic atom, are from rougher runs with fewer k-points, on the structure relaxed from parallel spins. With the full k-points, and relaxed only where that promised a gain, this state lies 4.5 meV per magnetic atom below parallel spins. Relaxing this order promised next to no gain, so its structure is the one to which the parallel start relaxed. Most of the moment lies outside the spheres of the atoms that count as magnetic, so these energies aren't couplings between those atoms' spins. The list leaves out the starts that lost their opposed spins, or that were compared only on other k-points, and some higher states. The atoms that count as magnetic here are half of the Ba.", "The ground state's bands, in r²SCAN+rVV10, touch or overlap only slightly, and that functional can close a real gap.", "In a separate calculation of its elastic constants, with parallel spins, a strained cell relaxed to 2 meV per atom below this state, so the crystal would distort."]}}